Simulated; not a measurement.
{"formula": "Sr3Pu2HfAs6", "space_group": "C2/m", "property": "orbital make-up of the electronic states", "method": {"name": "r²SCAN+rVV10, with Löwdin's projections of the states", "program": "our DFT code", "known_error": "In our tests on 61 crystals, our DFT code and VASP agreed within 0.05 eV on a centre and 1 point on a share nine times in ten, but another choice of orbitals often changes a share by 10 to 60% of itself, and typically moves a centre by 0.1 eV, or by 0.3 for an early metal's d and 0.7 for a metal's p."}, "notes": ["Our DFT code projects the states on free atoms' orbitals, made orthogonal by Löwdin's method, and our own script averages over energy, so counts and shares are approximate.", "A shell's centre is the mean energy of the middle 80% of its filled states, over all its element's atoms, and its marks are the means around their 10% and 90% points. Its count includes its share of the bonds, so a formally empty shell has one too.", "Energies are from the valence-band top, and states are counted down to −12 eV, or −17 for Pu 6d, Hf 5d, As 4s and As 4p. A shell may have gaps between its marks, so its centre is a mean and needn't be a level. Weight in a distant band can pull a mark far out, and the centre too.", "In reality the 5f states of Pu are much changed by spin–orbit coupling and by correlation, which are left out, so their figures are only a rough guide.", "The shares of the highest filled and the lowest empty state are means over any states that are degenerate with them. Those within 0.3 eV can differ, since a flatter band nearby can outweigh that state.", "The rest of the states lies in shells that aren't named, such as most elements' outer s, or in no orbital, as between the atoms. Most metals' empty p shells aren't projected on, so their neighbours' counts and shares take in part of that weight.", "The empty d shell of Sr is projected on for the shares, and not for the counts.", "The d shells of Sr and Pu are wide enough to take in part of the neighbours' states, so their weight in the filled states can be too high.", "These states are calculated without spin–orbit coupling, which would split Hf 5d.", "The remaining notes are on the crystal's structure and ground state.", "A partly filled 5f shell has several states in r²SCAN, and a calculation can end in one that is up to 0.1 eV per atom above the lowest, with another gap and another ranking of the magnetic orders.", "The ground state's band edges weren't searched for again with spin–orbit coupling, so its gap with that may be too wide. The ground state's two gaps alone don't show whether spin–orbit coupling has inverted the bands.", "r²SCAN+rVV10 can choose the wrong magnetic order, or give one to a crystal that really has none."], "caution": "The crystal's structure or ground state is in some doubt; see the notes after the results.", "values": {"filled_shells": {"Pu 6d": {"electrons_per_atom": 2.5, "centre_eV": null, "lower_mark_eV": null, "upper_mark_eV": -1.0}, "Pu 5f": {"electrons_per_atom": 5.1, "centre_eV": -1.43, "lower_mark_eV": -2.1, "upper_mark_eV": -0.5}, "Hf 5d": {"electrons_per_atom": 2.7, "centre_eV": null, "lower_mark_eV": null, "upper_mark_eV": -1.1}, "As 4s": {"electrons_per_atom": 1.6, "centre_eV": -9.8, "lower_mark_eV": -10.4, "upper_mark_eV": -8.6}, "As 4p": {"electrons_per_atom": 4.1, "centre_eV": -1.74, "lower_mark_eV": -3.1, "upper_mark_eV": -0.6}}, "shares_within_0.3_eV_of_the_valence_band_top_percent": {"Pu 5f": 47, "As 4p": 42, "Sr 4d": 5, "Pu 6d": 3, "Hf 5d": 1, "the rest": 2}, "shares_within_0.3_eV_of_the_conduction_band_bottom_percent": {"Pu 5f": 78, "As 4p": 10, "Sr 4d": 5, "Hf 5d": 3, "Pu 6d": 3, "the rest": 1}, "shares_of_the_highest_filled_state_percent": {"Pu 5f": 81, "As 4p": 18, "the rest": 1}, "shares_of_the_lowest_empty_state_percent": {"Pu 5f": 92, "Hf 5d": 2, "As 4p": 2, "Sr 4d": 2, "Pu 6d": 1, "the rest": 1}}, "structure": {"cell": {"a": 7.214, "b": 12.567, "c": 7.458, "beta": 109.06}, "sites": [["Sr", "2a", 0, 0, 0], ["Sr", "4g", 0, 0.3311, 0], ["Pu", "4h", 0, 0.1659, 0.5], ["Hf", "2d", 0, 0.5, 0.5], ["As", "4i", 0.2511, 0, 0.7167], ["As", "8j", 0.2323, 0.3396, 0.7151]], "relaxed_in": "r²SCAN+rVV10", "starting_structure": "a calculated one from the Alexandria database"}, "ground_state": {"method": "r²SCAN+rVV10", "program": "our DFT code", "energy_above_hull_meV_per_atom": 6, "magnetic_order": "antiferromagnetic"}, "notes_on_the_results": {"notes": ["Part of Pu 6d lies far down, among the s bands, which pull its lower mark down to −9.9 eV, and can pull its centre too, which comes out at −3.38 eV, so neither is given as a value.", "Part of Hf 5d lies far down, among the s bands, which pull its lower mark down to −7.7 eV, and can pull its centre too, which comes out at −2.39 eV, so neither is given as a value.", "The remaining notes are on the crystal's structure and ground state.", "The ground state's moments on plutonium are the spins alone, without the orbital moments that spin–orbit coupling brings. The real moments on plutonium, and their order, may be quite different, or they may vanish.", "In its magnetic order, a distortion strains the crystal by up to 0.4%, which is averaged out in the structure that is given.", "In r²SCAN+rVV10, a gap as narrow as this crystal's is often half the real one, or less."]}, "run_times": {"this_property": ["Our DFT code, r²SCAN+rVV10 single point with density of states, 2 runs (24 atoms, 48 k-points, 320-point k-mesh for the density of states, spin-polarised): 7.6 to 8.7 min each on 16 vCPUs (Intel Xeon).", "Of these, the runs added for the analysis of the shells (methods run: r²SCAN+rVV10) used 2.3 vCPU-hours.", "Of these, the runs added for the analysis of the band edges (methods run: r²SCAN+rVV10) used 2.0 vCPU-hours.", "A calculation may also rest on runs that weren't added for it."]}}